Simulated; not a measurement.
{"formula": "Ca2AuN", "space_group": "Cmcm", "property": "pair of antisites", "of": {"defect": "Au and Ca on each other's sites", "charge": 0}, "method": {"name": "r²SCAN supercell, relaxed in a fixed cell", "program": "dft", "known_error": "It wasn't checked against measurement; in our tests larger cells changed it by up to 0.52 eV, and may change it by more where the two atoms aren't neighbours or leave their sites."}, "notes": ["Two nearby atoms of unlike elements, from among Au and Ca, were exchanged in a supercell of 72 atoms that repeats every 10.5 Å, and all atoms were relaxed in the fixed cell.", "An element's sites are numbered in the order in which the structure lists them.", "The values leave out spin–orbit coupling."], "caution": "The crystal's structure or ground state is in some doubt; see the notes after the results.", "structure": {"cell": {"a": 3.532, "b": 18.121, "c": 4.915}, "sites": [["Ca", "4c", 0, 0.1044, 0.25], ["Ca", "4c", 0, 0.2838, 0.25], ["Au", "4c", 0, 0.4596, 0.25], ["N", "4c", 0, 0.6933, 0.25]], "relaxed_in": "r²SCAN", "starting_structure": "a measured one from the Crystallography Open Database"}, "values": {"energy_to_exchange_two_nearby_atoms_eV": 2.79}, "ground_state": {"method": "r²SCAN", "program": "dft", "energy_above_hull_meV_per_atom": 0, "magnetic_order": "none"}, "notes_on_the_results": {"notes": ["The cheapest pair that stays exchanged is Au–Ca2 (3.19 Å), whose exchange takes 2.79 eV.", "The mean distance to the atoms that were nearest to each site goes from 3.05 to 3.19 Å with Ca on Au's site (2 Ca and 3 Au, which end at 2.68 to 3.61 Å) and from 2.45 to 2.44 Å with Au on Ca2's site (4 N, which end at 2.22 to 2.60 Å). Those atoms are each site's nearest before the swap, and needn't be so afterwards. The distances that shorten by 0.4 Å or more, to under 3.6 Å, are 1 Au–Ca from 3.19 to 2.68 Å, 1 Ca–N from 3.70 to 2.48 Å and 1 Au–Au from 3.53 to 3.10 Å. One N atom moves by 0.7 Å.", "The final run's finer k-points raised the swap's energy by 0.09 eV, which is included. A learned potential (PET-OMat) gave DFT its first guesses. It also pushed the atoms around this pair to look for other minima, and the lowest that it reached in that way led DFT to the form that counts. Also relaxed: Au–Ca1 (5.95 Å), 0.71 eV higher; Au–Ca1 (5.84 Å), 0.84 eV higher; Au–Ca1 (5.91 Å), 0.94 eV higher; another Au–Ca1 (5.91 Å), 0.94 eV higher. Part of that comparison is only on the relaxation's coarser k-points. Au–Ca1 (3.24 Å) and Au–Ca1 (3.16 Å) don't count, since on relaxing one of the two atoms goes back to its own site. But the exchange of Au–Ca1 (3.24 Å) then leaves another defect, with an atom of Au 1.4 Å from the nearest Au site. That takes only about 0.6 eV, on the relaxation's k-points and with no further check, so the crystal may disorder more easily than its swap suggests.", "The remaining notes are on the crystal's structure and ground state.", "The ground state's bands, in r²SCAN, touch or overlap only slightly, and that functional can close a real gap."]}, "run_times": {"this_property": ["The learned potential PET-OMat, relaxations of a supercell with an antisite pair, 2 runs (72 atoms): 48 s (4 defect positions) and 62 s (3 defect positions) on 16 vCPUs.", "r²SCAN relaxation in a fixed cell, 12 runs (72 atoms, 8 k-points): from 45 s (6 steps) to 4.0 min (24 steps) on 16 vCPUs (AMD EPYC), summing to 17 min.", "r²SCAN single point, 22 runs: from 19 s (8 atoms, 324 k-points) to 4.2 min (72 atoms, 36 k-points, spin-polarised) on 16 vCPUs (AMD EPYC), summing to 31 min.", "r²SCAN single point (8 atoms, 72 k-points): 13 s on 4 vCPUs (AMD EPYC).", "Together these used 13 vCPU-hours.", "Its runs, timed or not, include those on the perfect crystal."]}}